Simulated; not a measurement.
{"formula": "BiNi9TeS8", "space_group": "P4/mmm", "property": "Bader charges", "method": {"name": "r²SCAN, with Bader's analysis of the density", "program": "our DFT code", "known_error": "In our tests on over 100 crystals, our DFT code's and VASP's mean charges of an element differed by 0.01 e in the median, and by about 0.3 e at most, in perchlorates, where our DFT code's match a calculation with all the electrons."}, "notes": ["Sites are numbered by element in the order of the structure's list, and are given only where an element's atoms differ by 0.05 e or more.", "A Bader charge is not an oxidation state: in a salt it's usually smaller, and in an alloy it also counts how the atoms share the space.", "Our own script averages the atoms' charges, and gives any maximum of the density on a bond between two like atoms of a non-metal or metalloid to those atoms.", "Electrons between the atoms, as in an electride, count as an atom's unless the density has a maximum there.", "The values leave out spin–orbit coupling."], "caution": "The crystal's structure or ground state is in some doubt; see the notes after the results.", "values": {"mean_charges_e": {"Bi": 0.99, "Ni": 0.49, "Te": -0.06, "S": -0.67}, "charges_of_unlike_sites_e": {"Ni1": 0.38, "Ni2": 0.51, "S1": -0.72, "S2": -0.62}, "mean_basin_volumes_Å3": {"Bi": 21.4, "Ni": 10.8, "Te": 23.9, "S": 18.0}}, "structure": {"cell": {"a": 7.277, "c": 5.411}, "sites": [["Bi", "1a", 0, 0, 0], ["Ni", "1b", 0, 0, 0.5], ["Ni", "8t", 0.1779, 0.5, 0.2506], ["Te", "1d", 0.5, 0.5, 0.5], ["S", "4j", 0.2711, 0.2711, 0], ["S", "4m", 0.3136, 0, 0.5]], "relaxed_in": "r²SCAN", "starting_structure": "a calculated one from the Materials Project"}, "ground_state": {"method": "r²SCAN", "program": "our DFT code", "energy_above_hull_meV_per_atom": 42, "magnetic_order": "antiferromagnetic", "kind_of_order_is_decided_in_this_method": false}, "notes_on_the_results": {"notes": ["The remaining notes are on the crystal's structure and ground state.", "The magnetic order is undecided, since the lowest states are too close to rank with confidence. DFT often gives a metal weak moments that the real one lacks, so this one's may not be real."]}, "run_times": {"this_property": ["Our DFT code, r²SCAN single point with Bader charges (19 atoms, 300 k-points, spin-polarised): 88 s on 16 vCPUs (Intel Xeon)."]}}